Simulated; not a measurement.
{"formula": "V6MoRu5", "space_group": "Cmmm", "property": "magnetic ordering temperature, exchange couplings and magnons", "method": {"name": "r²SCAN linear response, with a classical Monte Carlo", "program": "The DFT code and UppASD 6.0.2"}, "notes": ["The spins are turned slightly, with all the electrons free to relax, and the energy is mapped on E = −Σ J e·e over pairs of unit vectors, so a positive J favours parallel spins.", "The Curie–Weiss temperature is much rougher than an ordering temperature, and can have the wrong sign where couplings compete.", "A coupling's neighbours are the number of such pairs that an atom of its first site has, on average.", "An element's sites are numbered as they come in the structure.", "The remaining notes are on the crystal's structure and ground state.", "r²SCAN can give a metal moments that are too large, or that the real one lacks, and can choose the wrong order."], "caution": "Some of these results are doubtful; see the notes after them.", "values": {"curie_temperature_K": 273, "mean_field_temperature_K": 300, "curie_weiss_temperature_K": 300, "model_keeps_the_order": true, "magnon_bandwidth_meV": 511, "spin_wave_stiffness_meV_Å2": 2030, "exchange_stiffness_pJ_per_m": 15, "mean_spins_with_what_they_induce_μB": {"V1": 0.54, "V2": 0.46}, "chief_couplings": [{"pair": "V1–V1", "distance_Å": 2.98, "neighbours": 1, "J_meV": 5.51}, {"pair": "V1–V1", "distance_Å": 3.02, "neighbours": 1, "J_meV": 7.92}, {"pair": "V1–V1", "distance_Å": 5.18, "neighbours": 2, "J_meV": 3.48}, {"pair": "V1–V2", "distance_Å": 2.98, "neighbours": 4, "J_meV": 6.79}, {"pair": "V1–V2", "distance_Å": 4.22, "neighbours": 4, "J_meV": 1.09}, {"pair": "V2–V2", "distance_Å": 2.99, "neighbours": 1, "J_meV": 5.64}, {"pair": "V2–V2", "distance_Å": 3.02, "neighbours": 1, "J_meV": 6.57}, {"pair": "V2–V2", "distance_Å": 3.04, "neighbours": 2, "J_meV": 5.55}]}, "structure": {"cell": {"a": 4.241, "b": 12.755, "c": 6.004}, "sites": [["V", "4k", 0, 0, 0.2483], ["V", "8n", 0, 0.3354, 0.2488], ["Mo", "2b", 0.5, 0, 0], ["Ru", "2c", 0.5, 0, 0.5], ["Ru", "4i", 0, 0.1696, 0], ["Ru", "4j", 0, 0.1682, 0.5]], "relaxed_in": "r²SCAN", "starting_structure": "a calculated one from the Alexandria database"}, "ground_state": {"method": "r²SCAN", "program": "dft", "energy_above_hull_meV_per_atom": 7, "magnetic_order": "ferromagnetic"}, "notes_on_the_results": {"notes": ["In this calculation it is a metal. The moments on Mo (0.30 μB), Ru1 (0.18 μB), Ru2 (0.15 μB) and Ru3 (0.11 μB) count as induced, and not as spins. Induced moments are by Hirshfeld's partitioning.", "All of one atom's couplings add up to: V1 +88.9, V2 +70.4 meV. The model fades them out between 12 and 24 Å, and each sum is of the faded ones, though the chief couplings are given whole. Couplings that aren't listed change these sums markedly.", "In the model this order is stable against every small turn, so no spiral, canting or other order lies lower.", "Moments this small change their size as they turn, which the model leaves out, so the temperatures may be wrong by a factor of two or more.", "The magnons are from linear spin-wave theory without anisotropy. The higher magnons would be broadened by the electrons' spin flips. The model holds these small moments at a fixed size, so its magnons may be far off.", "The response is on a k-mesh of 576 points, with a smearing of 0.1 eV.", "A metal's distant couplings converge slowly. In our test on 142 metals of up to 16 atoms, by the force theorem, a k-mesh 1.5 times as fine, with the couplings faded out by 36 Å, changed the mean-field temperature by a median 1%. It changed those stiffnesses and magnon speeds that we would give as values by a median 3%, and one in ten by over 14%, and it reversed the order's stability against small turns in 9 of the metals."]}, "run_times": {"this_property": ["r²SCAN single point (12 atoms, 120 k-points, spin-polarised, light settings): 15 s on 4 vCPUs (AMD EPYC).", "r²SCAN single point with exchange couplings (12 atoms, 576 k-points, spin-polarised): 12 min on 16 vCPUs (Intel Xeon).", "UppASD, classical Heisenberg Monte Carlo temperature scan with the model's ground state and spin waves (6 spins and 6,310 couplings per cell, supercells of some thousands of spins): 8.3 min on 4 vCPUs (AMD EPYC).", "Together these used 3.6 vCPU-hours."]}}